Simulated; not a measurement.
{"formula": "LuFeC2", "space_group": "Amm2", "property": "magnetic ground state among collinear orders", "method": {"name": "r²SCAN", "program": "dft", "known_error": "On metals of V to Ni other than oxides and halides in our tests, it told rightly whether a magnet has a net moment or is an antiferromagnet in 82 of 96, made strong magnets' net moments 14% too large on average, and gave moments to 13 of 22 that have no magnetic order. Its competing phases and elements may have used one too. Put on one zero, their energies agreed within 0.13 meV per atom in nine of ten, but about one magnetic run in fifty ended in another state."}, "notes": ["The moments are spins alone, and a site's is that within a sphere whose radius is about 0.4 of its atom's shortest bond.", "Moments that are too large can reverse the polarisation's sign, as they do in iron.", "r²SCAN puts the magnetic metals Cr, Fe and Co too low in energy beside many of their compounds, so one that has been made can seem unstable, most of all where that element is among its competing phases.", "In our tests r²SCAN made most magnetic metals' net moments too large, a few by over half. A weak moment can be several times too large, and even a large one may not be real."], "caution": "Some of these results are doubtful; see the notes after them.", "values": {"magnetic_order": "ferromagnetic", "kind_of_order_is_decided_in_this_method": false, "net_moment_μB_per_formula_unit": 1.7, "magnetisation_T": 0.43, "site_moments_μB": {"Fe": 1.68}, "spin_polarisation_at_fermi_level_percent": -54, "list_of_orders": [{"order": "parallel spins", "energy_meV_per_magnetic_atom": 0}, {"order": "spins opposed in none of the Fe–Fe pairs at 3.46 Å, all at 3.72 Å and none at 4.51 Å", "energy_meV_per_magnetic_atom": 14.3}, {"order": "spins opposed in none of the Fe–Fe pairs at 3.46 Å, half at 3.72 Å and all at 4.51 Å", "energy_meV_per_magnetic_atom": 18.5}, {"order": "spins opposed in none of the Fe–Fe pairs at 3.46 Å, half at 3.72 Å and none at 4.51 Å", "energy_meV_per_magnetic_atom": 19.8}, {"order": "spins opposed in all of the Fe–Fe pairs at 3.46 Å, all at 3.72 Å and none at 4.51 Å", "energy_meV_per_magnetic_atom": 21}]}, "structure": {"cell": {"a": 3.462, "b": 4.506, "c": 5.921}, "sites": [["Lu", "2a", 0, 0, 0], ["Fe", "2b", 0.5, 0, 0.3989], ["C", "4e", 0.5, 0.1562, 0.7081]], "relaxed_in": "r²SCAN", "starting_structure": "a calculated one from the Materials Project"}, "ground_state": {"method": "r²SCAN", "program": "dft", "energy_above_hull_meV_per_atom": 48}, "notes_on_the_results": {"notes": ["By their coarse meshes of k-points, the list's energies can be several meV off.", "The polarisation is averaged over about 0.1 eV, and is negative since it favours the minority spin.", "The magnetic order is undecided, since the lowest states are too close to rank with confidence. One of them has opposed spins and no net moment, and the values are for another.", "This is the lowest state found from 14 collinear starts. The list's distances and energies, per Fe, are from rougher runs with fewer k-points, on the structure relaxed from parallel spins. With the two compared states relaxed and with the full k-points, the best other state lies 3.7 meV per Fe higher. The list leaves out further states, from +45 up."]}}